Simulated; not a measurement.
{"what": "the C 1s, Hf 4f, Ta 4f and N 1s XPS lines at a defect", "defect": "C in place of O", "place": "2.2 Å from the electrode's outer plane at interface 1", "stack": "monoclinic HfO₂(001) between TaN(001) electrodes", "series": ["XPS lines: Impurities in place of O at interface 1, in a stack of monoclinic HfO₂(001) between TaN(001) electrodes, by the element", "XPS lines: C in place of O at the interface, for monoclinic HfO₂ between electrodes, by the electrode"], "model": "The clean cell has 310 atoms and an area of 132 Å², with sides of 11.5 and 11.6 Å. It repeats the electrode and the oxide with no vacuum, so it's a shorted capacitor with two interfaces, whose outer planes of metal are 19.0 Å apart. The electrode is 5 atomic planes of stoichiometric rock-salt TaN(001). It's strained by +3.4% and +2.0% in the plane, to fit the oxide, which has r²SCAN's lattice. The oxide has its exact formula, with no further oxygen for the electrode. From interface 1 to 2, its planes of 10 cations have 12, 18, 20, 20, 20, 19 and 11 O atoms before, between and after them. The electrode has drawn O outwards, so that the oxide's outer layers are rebuilt and have O vacancies of their own. The learned potential PET-MAD annealed its faces from 2200 K, with springs that kept the electrode whole and the layers from mixing. r²SCAN took the lowest of 2 such stacks, tried 28 local disturbances on it (none of the last round lowered it by over 0.06 eV), and relaxed its atoms and period. It is one model, and a real interface has many structures. ", "method": "XPS binding energies by ΔSCF in VASP 6.6.1, with plane waves to 420 eV and PAW potentials, in the meta-GGA r²SCAN, the meta-GGA LAK and the GGA PBEsol, each self-consistent. A binding energy is the total energy with one core electron taken from one atom, less the ground state's, with the atoms held. The valence electrons relax about the hole. The hole is spherical and has no spin, and the other core electrons are frozen, so there are no multiplets, spin–orbit splittings, satellites or widths. The structures were relaxed beforehand in our DFT code's r²SCAN. The runs have the one k-point (¼, ¼, 0), 0.2 eV of Gaussian smearing and no spin. The electron goes to the Fermi level, so the cell stays neutral. The hole's periodic images are removed by this study's own model of a Gaussian charge between grounded plates, with the oxide's calculated optical permittivity. The metal's electrons screen the hole, partly on its own atom, whose gain is counted in the bands within about 1 eV of the Fermi level. Holes are made only in the metal and within about 5.5 Å of it, since in so small a cell a further one and its images can pull the oxide's conduction band down to the Fermi level. The defect has the lowest form that a search found near its site, from starts that were built by rule or proposed by learned potentials. It's named as it was built, and its bonds show what it became. Only a few of the added and near atoms have a hole. Most near ones were picked for a bond to an added atom or for the largest change of their potential in our DFT code, so they aren't typical. The Fermi level sets its charge. Its own images are removed by that model too, with the static permittivity and a charge that is fitted to the far atoms' levels. The PAW files are C, Hf_sv_GW, N, O and Ta_sv_GW. Where mixing didn't settle, a run went on by direct minimisation, and any error from FEXCP is that first try's.", "known_errors": "Against measurements, this study's HSE06 values (r²SCAN's at metals) were off on average by 0.32 eV (28.4%) in 55 shifts of atoms at interfaces or defects (with the right sign in 50 of the 51 of 0.3 eV or more), 0.33 eV (12.1%) in 16 shifts between layers (with the right sign in 16 of the 16 of 0.3 eV or more) and 0.42 eV (42% of a typical shift of 1 eV) in 38 lines counted from another element's or from a metal's Fermi level. Our marks are 25% with nine right signs in ten for each of the first two groups, and 0.5 eV for the third. By those, the first misses. Without GeO₂'s values, whose miss led us to change Ge's PAW file, the first group was 0.29 eV (26.6%) off, and the first misses. 49 more measured values have no calculated one. A measured peak's assignment to a bonding is itself often inferred, and some were measured on another shell, as Ga's and Ge's 3d. As a test of the frozen core, HSE06's shifts between gas molecules were set against all-electron ΔSCF in PySCF: C 1s was, on average over 6 shifts, 0.09 eV (2%) off, mostly too large; Hf 4f was, on average over 3 shifts, 0.29 eV (21%) too large; Ta 4f was, in one shift, 0.02 eV (1%) too small; N 1s was, on average over 5 shifts, 0.07 eV (2%) off. The oxide's binding energies include this model's interface dipole, and are probably too high: against 18 measurements, such stacks' barriers for electrons in our DFT code's HSE06 were 0.8 eV off on average (25%) with oxidised interfaces and 1.3 eV (42%) with stoichiometric ones, mostly too low. In r²SCAN, in two stacks on Ru, a 4 × 4 mesh of k-points lowered the metal's line by 0.12 to 0.13 eV, which can be most of a metal atom's shift, and six of the oxide's by up to 0.06 eV (6% of a shift of 1 eV). In four stacks, twice the area moved eight of the oxide's lines by −0.07 to +0.12 eV. It raised most those whose hole draws part of an electron into the oxide, as happens where the barrier is low. ", "notes": ["The electrode has drawn O outwards, so that the oxide's outer layers are rebuilt and have O vacancies of their own. ", "No value is given where the hole and its periodic images pull an empty level of the oxide down to the Fermi level, and so draw electrons from the metal, which sudden photoemission need not do. That is so in r²SCAN, LAK and PBEsol for Hf266 in the clean stack and Hf173 in the clean stack.", "A hole within 3.5 Å of the metal can take much of an electron from it. Its value is then that of this well-screened state, which lies up to about 1 eV under the poorly screened one, may hold only part of the line's intensity, and doesn't count in a mean line. That is so in r²SCAN, LAK and PBEsol for Hf292 in the clean stack, Hf142 in the clean stack and Hf142 with the defect."], "conventions": "A shift is positive where the binding energy is higher, and counts from a layer's mean line in the clean stack: Hf 4f from that of the monoclinic HfO₂(001) and Ta 4f and N 1s from that of the electrode. A mean line is that of the layer's regular inner atoms, with their mean initial state and the mean screening of up to three of them. In the oxide they are those 3 to 5.5 Å from the metal, which screens them more than it would a thick film, and so unevenly that this zero is uncertain by a few tenths of an eV. A shift's initial-state part is that of the core's Kohn–Sham level in the ground state, and its final-state part is the rest, which comes from how the hole is screened. Each binding energy is calculated as a difference from the same line in a gas, and put on an absolute scale by the measured C 1s at 290.91 eV in CH₄ (as given in Huang, J. Chem. Theory Comput., 20, 7990, 2024) and N 1s at 405.56 eV in NH₃ (as given in Huang, J. Chem. Theory Comput., 20, 7990, 2024). A shift uses no measured value. Bader charges are our DFT code's, in r²SCAN, without the hole. Atoms keep their numbers in the clean stack. A depth counts from the plane that divides two layers, which an interface's own atoms can lie on either side of. Added atoms follow the last. A change is an atom's binding energy with the defect, less its own in the clean stack. Places in Å count from the defect's centre, with z across the layers.", "mean_lines_of_the_clean_stack": [{"line": "Ta 4f", "layer": "electrode", "inner_atoms": 15, "of_which_a_hole_counts_in_the_mean": 1, "shift_eV": "the zero", "Ta 4f binding energy from the Fermi level, less that of gaseous TaF₅ from the vacuum, eV": {"r²SCAN": -11.95, "LAK": -11.87, "PBEsol": -11.5}, "standard_deviation_of_their_initial_state_shifts_in_PBEsol_eV": 0.22}, {"line": "N 1s", "layer": "electrode", "inner_atoms": 13, "of_which_a_hole_counts_in_the_mean": 1, "shift_eV": "the zero", "N 1s binding energy from the Fermi level, eV": {"r²SCAN": 397.71, "LAK": 397.64, "PBEsol": 398.01}, "standard_deviation_of_their_initial_state_shifts_in_PBEsol_eV": 0.23}, {"line": "Hf 4f", "layer": "monoclinic HfO₂(001)", "inner_atoms": 15, "of_which_a_hole_counts_in_the_mean": 0, "shift_eV": "the zero", "standard_deviation_of_their_initial_state_shifts_in_PBEsol_eV": 0.36}], "the_same_atoms_in_the_clean_stack": [{"atom": "Hf142", "place": "2.9 Å into the monoclinic HfO₂(001) from the electrode's outer plane at interface 1", "bonds_angstrom": {"O136": 1.936, "O151": 1.995, "O132": 1.999, "O157": 2.047, "O162": 2.17}, "bader_charge": 2.58, "Hf 4f binding energy from the Fermi level, less that of gaseous HfF₄ from the vacuum, eV": {"r²SCAN": -8.76, "LAK": -8.62, "PBEsol": -8.7}, "its_gain_of_electrons_with_the_hole_in_r²SCAN": 0.65}, {"atom": "Ta129", "place": "in the electrode's outer plane at interface 1", "bonds_angstrom": {"N121": 2.055, "N122": 2.122, "O132": 2.14, "N99": 2.143, "N127": 2.201}, "bader_charge": 2.14, "Ta 4f shift, eV": {"r²SCAN": 0.4, "LAK": 0.41, "PBEsol": 0.34}, "parts_of_PBEsol's_shift_eV": {"initial_state": 0.31, "final_state": 0.03}, "Ta 4f binding energy from the Fermi level, less that of gaseous TaF₅ from the vacuum, eV": {"r²SCAN": -11.55, "LAK": -11.45, "PBEsol": -11.16}}, {"atom": "N122", "place": "in the electrode's outer plane at interface 1", "bonds_angstrom": {"Ta129": 2.122, "Ta126": 2.187, "Ta125": 2.227, "Ta116": 2.245, "Ta102": 2.325}, "bader_charge": -1.71, "N 1s shift, eV": {"r²SCAN": 0.05, "LAK": 0.06, "PBEsol": 0.01}, "parts_of_PBEsol's_shift_eV": {"initial_state": 0.03, "final_state": -0.02}, "N 1s binding energy from the Fermi level, eV": {"r²SCAN": 397.75, "LAK": 397.7, "PBEsol": 398.02}}], "with_the_defect": [{"place": "2.2 Å into the monoclinic HfO₂(001) from the electrode's outer plane at interface 1", "new_bonds_angstrom": {"Ta129–C311": 1.95, "Hf142–C311": 2.19, "Hf144–C311": 2.37, "Hf147–C311": 2.19}, "atoms_with_a_hole": [{"atom": "C311", "which": "added", "place": "2.2 Å into the monoclinic HfO₂(001) from the electrode's outer plane at interface 1", "bonds_angstrom": {"Ta129": 1.947, "Hf142": 2.188, "Hf147": 2.192, "Hf144": 2.368}, "bader_charge": -1.89, "C 1s binding energy from the Fermi level, eV": {"r²SCAN": 281.72, "LAK": 281.68, "PBEsol": 282.08}, "its_gain_of_electrons_with_the_hole_in_r²SCAN": 0.0}, {"atom": "Hf142", "which": "bonded to the added C", "place": "2.9 Å into the monoclinic HfO₂(001) from the electrode's outer plane at interface 1", "bonds_angstrom": {"O136": 1.972, "O151": 2.04, "O157": 2.069, "C311": 2.188, "O162": 2.196}, "bader_charge": 2.38, "Hf 4f binding energy from the Fermi level, less that of gaseous HfF₄ from the vacuum, eV": {"r²SCAN": -9.3, "LAK": -9.14, "PBEsol": -9.22}, "its_gain_of_electrons_with_the_hole_in_r²SCAN": 0.27, "change_eV": {"r²SCAN": -0.55, "LAK": -0.52, "PBEsol": -0.52}, "parts_of_PBEsol's_change_eV": {"initial_state": -0.53, "final_state": 0.01}}, {"atom": "Ta129", "which": "bonded to the added C", "place": "0.3 Å outside the electrode's outer plane at interface 1", "bonds_angstrom": {"C311": 1.947, "N121": 2.047, "N127": 2.068, "N99": 2.444, "N122": 2.699}, "bader_charge": 1.9, "Ta 4f shift, eV": {"r²SCAN": -0.09, "LAK": -0.04, "PBEsol": -0.19}, "parts_of_PBEsol's_shift_eV": {"initial_state": -0.38, "final_state": 0.19}, "Ta 4f binding energy from the Fermi level, less that of gaseous TaF₅ from the vacuum, eV": {"r²SCAN": -12.03, "LAK": -11.91, "PBEsol": -11.69}, "change_eV": {"r²SCAN": -0.48, "LAK": -0.45, "PBEsol": -0.53}, "parts_of_PBEsol's_change_eV": {"initial_state": -0.69, "final_state": 0.16}}, {"atom": "N122", "which": "3.2 Å from the defect's centre", "place": "in the electrode's outer plane at interface 1", "bonds_angstrom": {"Ta116": 2.066, "Ta125": 2.085, "Ta126": 2.224, "Ta102": 2.261, "Ta129": 2.699}, "bader_charge": -1.66, "N 1s shift, eV": {"r²SCAN": -0.4, "LAK": -0.39, "PBEsol": -0.43}, "parts_of_PBEsol's_shift_eV": {"initial_state": -0.39, "final_state": -0.04}, "N 1s binding energy from the Fermi level, eV": {"r²SCAN": 397.31, "LAK": 397.25, "PBEsol": 397.58}, "change_eV": {"r²SCAN": -0.45, "LAK": -0.45, "PBEsol": -0.44}, "parts_of_PBEsol's_change_eV": {"initial_state": -0.42, "final_state": -0.02}}], "near_atoms_angstrom": {"C311": [0.0, 0.0, 0.0], "Ta129": [0.35, -0.12, -1.91], "Hf142": [1.63, -1.26, 0.74], "Hf147": [0.68, 1.76, 1.12], "Hf144": [-2.35, 0.2, 0.22], "O153": [-1.31, 1.68, 1.47], "O162": [1.26, 0.1, 2.42], "O138": [-2.09, -1.89, -0.24], "N127": [0.12, -2.16, -2.2], "O157": [0.44, -2.45, 1.96], "N121": [2.01, 1.02, -2.24], "N122": [-0.86, 2.28, -2.12], "N111": [-2.72, -0.19, -2.04], "O137": [1.29, 3.25, -0.13], "Hf148": [-1.32, -3.11, 1.08], "O168": [-1.8, -1.58, 2.63], "O136": [2.39, -2.86, -0.13]}, "PBEsol's initial-state changes of the near atoms' lines, with no hole, eV": {"Ta129 4f": -0.69, "Hf142 4f": -0.53, "Hf147 4f": -0.37, "Hf144 4f": -0.07, "O153 1s": -0.1, "O162 1s": -0.15, "O138 1s": -0.36, "N127 1s": -0.12, "O157 1s": -0.17, "N121 1s": -0.43, "N122 1s": -0.42, "N111 1s": -0.07, "O137 1s": -0.23, "Hf148 4f": -0.15, "O168 1s": 0.02, "O136 1s": -0.13}}], "agreement_of_the_functionals_on_the_changes": {"margin": 0.1, "all methods": {"on_each_atom's_sign": {"agree": 3, "disagree": 0}, "on_each_pair's_order": {"agree": 0, "disagree": 0, "too_close_to_tell": 3}}, "LAK against r²SCAN": {"on_each_atom's_sign": {"agree": 3, "disagree": 0}, "on_each_pair's_order": {"agree": 0, "disagree": 0, "too_close_to_tell": 3}, "mean_difference": 0.02, "mean_absolute_difference_as_percent_of_the_mean_size": 4.1, "mean_absolute_difference_in_changes_between_atoms_as_percent_of_their_mean_size": null}, "PBEsol against r²SCAN": {"on_each_atom's_sign": {"agree": 3, "disagree": 0}, "on_each_pair's_order": {"agree": 0, "disagree": 0, "too_close_to_tell": 3}, "mean_difference": -0.00333, "mean_absolute_difference_as_percent_of_the_mean_size": 6.1, "mean_absolute_difference_in_changes_between_atoms_as_percent_of_their_mean_size": null}}, "median minutes for one hole on 32 CPUs, with each functional starting from the last one's orbitals": {"PBEsol": 23.5, "r²SCAN": 19.1, "LAK": 19.0}, "run_times": ["single points of the ground state in VASP, in PBEsol, then r²SCAN, then LAK, 2 runs (310 atoms): 1,639 to 5,103 s each on 32 vCPUs (AMD EPYC, Intel Xeon).", "single points with a core hole in VASP, in PBEsol, then r²SCAN, then LAK, 12 runs (310 atoms): 1,934 to 6,352 s each on 32 vCPUs (AMD EPYC, Intel Xeon)."]}